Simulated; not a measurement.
{"formula": "K2In3Cl8", "space_group": "C2/m", "property": "optical response and colour of a metal", "method": {"name": "r²SCAN+rVV10", "program": "dft", "known_error": "In our tests on 21 metals, its reflectance near 633 nm missed the measured one by 4 percentage points in the median, but by 19 to 28 in copper, TiN and AuAl₂, and in an earlier test by 38 in VN."}, "notes": ["The spectrum is that of independent particles, without local fields or spin–orbit coupling. The free electrons' damping isn't calculated, but taken as 0.1 eV. The transitions between bands are smeared by 0.1 eV, and their lifetimes, which would smooth peaks and dips, are left out.", "A reflectance is a flat surface's at normal incidence, and the colour is that of its mirror reflection in daylight. They and ε are means over polarisations. The film is free-standing and has that mean ε, and the sunlight is AM1.5G. The sphere is far smaller than the wavelength, and a value for a range is a mean over photon energy.", "The lowest plasmon is taken as the first energy at which ε₁ rises through zero with an ε₂ under 2, or under 5 if that zero is sharp. The strongest peak of energy loss can lie far higher."], "caution": "Some of these results are doubtful; see the notes after them.", "values": {"unscreened_plasma_energy_of_free_electrons_eV": 1.26, "least_unscreened_plasma_energy_over_polarisations_eV": 0.07, "polarisation_of_plasmon_and_onset": "in the direction in which the crystal conducts best", "lowest_plasmon_eV": 1.06, "interband_onset_eV": 2.39, "width_of_clear_window_above_plasmon_eV": 1.33, "reflectance_percent": {"450 nm": 12, "550 nm": 12, "633 nm": 10, "650 nm": 10}, "permittivity_at_633_nm": {"ε1": 3.8, "ε2": 0.03}, "interband_ε2": {"0.5 eV": 0.0, "0.75 eV": 0.0, "1 eV": 0.0, "1.25 eV": 0.0, "1.5 eV": 0.0, "2 eV": 0.01, "3 eV": 0.35, "5 eV": 2.5}, "colour_CIELAB": {"L*": 41, "a*": -4, "b*": -2, "C*": 4}, "sunlight_absorbed_by_an_opaque_piece_percent": 86, "daylight_through_a_10_nm_film_percent": 95, "width_of_hyperbolic_range_eV": 0.7, "absorption_of_a_small_sphere_in_water_um2_per_um3": {"400 to 700 nm": 1.7, "700 to 1350 nm": 0.69}, "mean_interband_ε2_from_800_to_2500_nm": 0.0}, "structure": {"cell": {"a": 12.391, "b": 7.098, "c": 8.294, "beta": 93.81}, "sites": [["K", "4i", 0.3095, 0, 0.8902], ["In", "2a", 0, 0, 0], ["In", "4h", 0, 0.2131, 0.5], ["Cl", "4i", 0.1605, 0, 0.1946], ["Cl", "4i", 0.3674, 0, 0.5411], ["Cl", "8j", 0.0861, 0.2504, 0.8306]], "relaxed_in": "r²SCAN+rVV10", "starting_structure": "a calculated one from the Alexandria database"}, "ground_state": {"method": "r²SCAN+rVV10", "program": "dft", "energy_above_hull_meV_per_atom": 61, "magnetic_order": "none"}, "notes_on_the_results": {"notes": ["The free electrons' plasma energy is 1.26 eV (2.2 along b, 0.3 along a and 0.1 perpendicular to the ab plane). The plasmon is given for light polarised in the direction in which the crystal conducts best. With the transitions between bands, the lowest plasmon lies at 1.06 eV, where that polarisation's ε₁ rises through zero and ε₂, with the free electrons' part, is 0.39.", "Up to 8 eV, the mean ε₂ of the transitions between bands has 5 peaks, of which the lowest in energy and the most prominent are 0.90 at 2.7 eV, 2.5 at 3.6 eV, 3.0 at 4.9 eV and 2.9 at 5.7 eV. For light polarised in the direction in which the crystal conducts best, the ε₂ of the transitions between bands first reaches 1 at 2.39 eV. It stays under 1 from the plasmon up to 2.39 eV, which is a clear window of 1.33 eV.", "Between 0.5 and 5 eV, a small sphere of it in water absorbs with its most prominent peak at 0.79 eV, where its cross-section for each volume is 29 μm² per μm³ and ε is −3.3 + 0.94i for the polarisation that absorbs most. The sphere's plasmon needs ε₁ near −3.5 and a small ε₂.", "From 0.3 eV, the lowest energy that is looked at, to 1.00 eV the crystal is hyperbolic: ε₁ is negative for one polarisation and positive for another, and in both larger in size than ε₂. The loss matters least at 0.62 eV, where ε is −7.9 + 1.9i along b and 3.7 + 0.00i nearly perpendicular to the ab plane. Its upper end is set by the negative ε₁, and just beyond it ε is −0.44 + 0.45i along b.", "Its free electrons move almost only along one direction. Such a metal often opens a gap by a Peierls distortion, which needs a larger cell or less symmetry than the relaxation allows.", "The remaining notes are on the crystal's structure and ground state.", "In our runs, under 1% of the halogen-rich crystals that began from a measured structure were metals without moments. So the real crystal may distort, split its valences or take moments, and have a gap, though HSE06 seldom opened one in such a metal's own structure."]}, "run_times": {"this_property": ["r²SCAN+rVV10 single point with independent-particle optics (13 atoms, 180 k-points, 90-point k-mesh for the optics, 156 bands, k·p interpolation between the k-points): 32 s on 16 vCPUs (Intel Xeon)."]}}